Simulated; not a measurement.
{"formula": "YZr3Fe8", "space_group": "R3m", "property": "electric field gradients and quadrupole couplings", "method": {"name": "r²SCAN", "program": "dft", "known_error": "In our tests on 74 crystals, none a known magnet or with a U, 83 quadrupole couplings lay typically 10% from the measured ones, but small ones can be far off, and in four salts with nearly degenerate d orbitals Fe's Mössbauer splittings were mostly 1.6 to 3 times too large."}, "notes": ["The gradients are for atoms at rest. Vzz is the tensor's principal value of largest size. A coupling is the size of eQVzz/h, for the isotope's tabulated quadrupole moment Q (Stone, IAEA, INDC(NDS)-0833, 2021). A site's number counts its element's sites in the structure's order.", "The gradients are those of the magnetic state, whose order, uneven filling of the orbitals or slight distortion can give a site a gradient or an asymmetry that the structure's symmetry forbids. Where it makes a site's atoms differ, the largest is given. An NQR line leaves out the hyperfine field of that order, which would split it.", "The remaining notes are on the crystal's structure and ground state.", "r²SCAN puts the magnetic metals Cr, Fe and Co too low in energy beside many of their compounds, so one that has been made can seem unstable, most of all where that element is among its competing phases.", "r²SCAN can give a metal moments that are too large, or that the real one lacks, and can choose the wrong order."], "caution": "Some of these results are doubtful; see the notes after them.", "structure": {"cell": {"a": 5.065, "c": 24.818}, "sites": [["Y", "3a", 0, 0, 0], ["Zr", "3a", 0, 0, 0.1257], ["Zr", "3a", 0, 0, 0.4998], ["Zr", "3a", 0, 0, 0.624], ["Fe", "3a", 0, 0, 0.3124], ["Fe", "3a", 0, 0, 0.8125], ["Fe", "9b", 0.1662, 0.8338, 0.3971], ["Fe", "9b", 0.1673, 0.8327, 0.8945]], "relaxed_in": "r²SCAN", "starting_structure": "a calculated one from the Alexandria database"}, "values": {"sites": {"Y": {"Vzz_1e21_V_per_m2": 0.07, "asymmetry": 0.0}, "Zr1": {"Vzz_1e21_V_per_m2": 0.86, "asymmetry": 0.0, "Vzz_axis": "along c (towards a neighbouring Y)", "isotope": "91Zr", "quadrupole_coupling_size_MHz": 3.65, "highest_NQR_line_MHz": 1.1}, "Zr2": {"Vzz_1e21_V_per_m2": -0.42, "asymmetry": 0.0, "Vzz_axis": "along c (towards a neighbouring Zr)", "isotope": "91Zr", "quadrupole_coupling_size_MHz": 1.79, "highest_NQR_line_MHz": 0.538}, "Zr3": {"Vzz_1e21_V_per_m2": -0.84, "asymmetry": 0.0, "Vzz_axis": "along c (towards a neighbouring Zr)", "isotope": "91Zr", "quadrupole_coupling_size_MHz": 3.59, "highest_NQR_line_MHz": 1.08}, "Fe1": {"Vzz_1e21_V_per_m2": -5.33, "asymmetry": 0.0}, "Fe2": {"Vzz_1e21_V_per_m2": -5.84, "asymmetry": 0.0}, "Fe3": {"Vzz_1e21_V_per_m2": -5.73, "asymmetry": 0.0}, "Fe4": {"Vzz_1e21_V_per_m2": -5.29, "asymmetry": 0.04}}}, "ground_state": {"method": "r²SCAN", "program": "dft", "energy_above_hull_meV_per_atom": 18, "magnetic_order": "ferrimagnetic"}, "notes_on_the_results": {"notes": ["At Y, Fe1, Fe2, Fe3 and Fe4, a coarser mesh of k-points may change the gradient by up to a quarter, or by 0.04 × 10²¹ V/m² where it is small."]}, "run_times": {"this_property": ["r²SCAN single point with electric field gradients, 2 runs (12 atoms, spin-polarised): 39 s (500 k-points) and 86 s (1,323 k-points) on 16 vCPUs (AMD EPYC)."]}}